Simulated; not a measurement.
{"conductor": "Ru (hcp)", "boundary": "(11-24)[1-100] symmetric tilt boundary", "disorientation_deg": 76, "series": ["The resistance of grain boundaries in Ru (hcp): symmetric tilt about [1-100]", "The resistance of grain boundaries in Ru (hcp): twins by 180° about the boundary's normal", "The resistance of the (11-24)[1-100] symmetric tilt boundary in hcp conductors"], "method": "Landauer transmission at zero bias between two semi-infinite perfect crystals, from plane-wave PAW DFT in our DFT code, in r²SCAN, PBEsol and LAK (the meta-GGA of Lebeda, Aschebrock and Kümmel), all on one structure. The junction's potential comes from a slab of 118 atoms, with about 15 Å or more of each crystal, k-points that span 38 Å or more, a Gaussian smearing of 0.1 eV and no search for lower electronic states. The program then solved that slab again with Fermi–Dirac occupations at 300 K, on k-points that it chose for an error of 1% in the resistance (105 inequivalent ones in r²SCAN, where the table of runs counts the first run's). Each crystal's potential comes from a bulk run of its own. The plane waves fade out smoothly around 450 eV in r²SCAN, 360 eV in PBEsol and 570 eV in LAK. The conductance per area, G, is averaged over the electrons' energies at 300 K, with the atoms at rest, and is summed over 447 inequivalent k-points in r²SCAN, which the program refined. With G₁ and G₂ the perfect crystals' ballistic conductances, the specific resistance is 1/G − (1/G₁ + 1/G₂)/2, a formula that takes the arriving electrons' directions to be randomised. 1 fΩ m² is 10⁻¹⁵ Ω m².", "structure_found_by": "The clean boundary is flat, ordered and at 0 K. 1,062 trials on interatomic potentials, ranked by the learned potential PET-MAD, proposed its forms. r²SCAN relaxed the best in a periodic bicrystal, whose boundaries are about 13 Å apart, and this is the lowest that ended soundly, or the simplest that ties with it. It was then set between two perfect crystals at r²SCAN's lattice, which were held at the offset of that bicrystal's grains, and r²SCAN relaxed the 20 Å between them again, in a slab with about 7 Å or more of each.", "tests": "On 15 ordered grain boundaries in 11 conductors, 25 Å of each crystal in the slab changed the resistance by at most 0.5%. Relaxing a region about 10 Å thicker around each of those boundaries changed its resistance by at most 2%. As a second code, SIESTA with TBtrans repeated 200 of our smaller ordered boundaries in PBEsol, on the same structures and by the same formula. Of those, 95 had a guest, and 183 were drawn at random. It gave no result on 2 more. Our DFT code's whole resistance differed from SIESTA's by a median 1.3%, and by at most 20%.", "lab_check": "This method missed its lab check. As a share of what measured polycrystals show for each boundary crossed, which is itself uncertain by up to twofold, the median resistance of clean coincidence boundaries was about 90% in Al, 20% in Cu and 20% in Ni. Against less certain measurements it was about 50% in Au and 80% in Mo. Aluminium's coherent twin resisted 9 times as much as in its one measurement, in each of two programs. Earlier studies by this method missed too, as real boundaries in bulk metals resisted more than the calculated ones.", "doubts": ["Some of these results are doubtful; see the notes after them."], "results": {"r²SCAN": {"specific_resistance_fOhm_m2": 0.741, "conductance_per_fOhm_m2": 0.7645, "perfect_crystal's_ballistic_conductance_per_fOhm_m2": 1.76, "percent_of_channels_reflected": 56.6, "program's_estimate_of_the_k_sum's_error_in_the_conductance_percent": 0.9}, "PBEsol": {"specific_resistance_fOhm_m2": 0.74, "conductance_per_fOhm_m2": 0.763, "perfect_crystal's_ballistic_conductance_per_fOhm_m2": 1.75, "percent_of_channels_reflected": 56.4, "program's_estimate_of_the_k_sum's_error_in_the_conductance_percent": 0.8}, "LAK": {"specific_resistance_fOhm_m2": 0.747, "conductance_per_fOhm_m2": 0.7618, "perfect_crystal's_ballistic_conductance_per_fOhm_m2": 1.77, "percent_of_channels_reflected": 56.9, "program's_estimate_of_the_k_sum's_error_in_the_conductance_percent": 0.9}}, "range_across_methods_as_percent_of_their_mean": 1.0, "resistivity_that_one_such_boundary_across_a_line_every_10_nm_would_add_uOhm_cm": {"r²SCAN": 7.41, "PBEsol": 7.4, "LAK": 7.47}, "copper_calculated_likewise": {"boundary": "Σ5 (210)[001] symmetric tilt boundary", "specific_resistance_fOhm_m2": {"r²SCAN": 0.142, "PBEsol": 0.14, "LAK": 0.146}, "this_boundary's_over_that": {"r²SCAN": 5.2, "PBEsol": 5.3, "LAK": 5.1}}, "the_boundary": {"about": "In r²SCAN, for the clean boundary in the periodic bicrystal. A bond joins atoms within 3.24 Å. An atom is disturbed if its neighbours lie, as a root mean square, over a tenth of the shortest bond from their places in either grain.", "lattice_constants_A": [2.704, 2.704, 4.262], "energy_J_m2": 1.985, "excess_volume_A3_per_A2": 0.33, "repeat's_area_A2": 32.3, "the_boundary's_plane_is": "a mirror", "disturbed_atoms_per_nm2": 31.0, "net_bonds_missing_per_nm2": 18.6, "shortest_distances_A": {"bicrystal": {"Ru–Ru": 2.32}, "bulk": {"Ru–Ru": 2.64}}}, "its_electrons": {"method": "r²SCAN", "percent_reflected_at_0.15_eV_below_the_Fermi_level_at_it_and_0.15_eV_above": [56, 57, 55], "least_and_most_Bader_charge_e": {"between_the_crystals": {"Ru": [-0.03, 0.01]}, "in_the_lower_crystal": {"Ru": 0.0}}}, "structure": {"repeat_in_the_plane_A": [[4.6836, 0.0, 0.0], [0.0, 6.8859, 0.0]], "lower_crystal": {"fills_the_heights_below_A": 3.094, "vectors_A": [[4.6836, 0.0, 0.0], [0.0, 6.8859, 0.0], [-2.3418, 1.0619, 0.8369]], "atoms_A": [["Ru", 0.39, 5.953, 4.349], ["Ru", 1.952, 4.634, 6.023]]}, "atoms_between_A": [["Ru", 4.291, 1.429, 3.526], ["Ru", 2.735, 4.872, 3.526], ["Ru", 1.952, 2.501, 4.349], ["Ru", 0.389, 5.944, 4.349], ["Ru", 4.294, 3.566, 5.187], ["Ru", 2.732, 0.123, 5.187], ["Ru", 1.953, 4.627, 6.015], ["Ru", 0.389, 1.184, 6.015], ["Ru", 2.737, 2.232, 6.874], ["Ru", 4.289, 5.675, 6.874], ["Ru", 0.384, 3.308, 7.693], ["Ru", 1.958, 6.751, 7.693], ["Ru", 2.731, 4.359, 8.547], ["Ru", 4.295, 0.916, 8.547], ["Ru", 0.428, 5.42, 9.328], ["Ru", 1.914, 1.977, 9.328], ["Ru", 2.701, 6.481, 10.266], ["Ru", 4.324, 3.038, 10.266], ["Ru", 1.933, 4.146, 11.104], ["Ru", 0.408, 0.703, 11.104], ["Ru", 2.734, 1.722, 11.721], ["Ru", 4.291, 5.165, 11.721], ["Ru", 1.945, 6.156, 12.883], ["Ru", 0.396, 2.713, 12.883], ["Ru", 4.291, 5.165, 14.046], ["Ru", 2.734, 1.722, 14.046], ["Ru", 0.408, 0.703, 14.663], ["Ru", 1.933, 4.146, 14.663], ["Ru", 2.701, 6.481, 15.5], ["Ru", 4.324, 3.038, 15.5], ["Ru", 0.428, 5.42, 16.439], ["Ru", 1.914, 1.977, 16.439], ["Ru", 4.295, 0.916, 17.22], ["Ru", 2.731, 4.359, 17.22], ["Ru", 1.958, 6.751, 18.074], ["Ru", 0.384, 3.308, 18.074], ["Ru", 2.737, 2.232, 18.893], ["Ru", 4.289, 5.675, 18.893], ["Ru", 0.389, 1.184, 19.752], ["Ru", 1.953, 4.627, 19.752], ["Ru", 2.732, 0.123, 20.58], ["Ru", 4.294, 3.566, 20.58], ["Ru", 0.389, 5.944, 21.418], ["Ru", 1.952, 2.501, 21.418], ["Ru", 2.735, 4.872, 22.241], ["Ru", 4.291, 1.429, 22.241]], "upper_crystal": {"fills_the_heights_above_A": 22.673, "vectors_A": [[-4.6836, 0.0, 0.0], [0.0, -6.8859, 0.0], [2.3418, -1.0619, 0.8369]], "atoms_A": [["Ru", 4.293, 0.933, 17.233], ["Ru", 2.732, 2.252, 18.907]]}}, "notes_on_the_results": {"doubts": ["In the transmission's longer slab r²SCAN leaves a force of 0.16 eV/Å on a relaxed atom."]}, "run_times": ["r²SCAN relaxation between two leads, in our DFT code (78 atoms): 11 s on one H200.", "r²SCAN transmission in our DFT code (118 atoms): 244 s on one H200.", "PBEsol transmission in our DFT code (118 atoms): 144 s on one H200.", "LAK transmission in our DFT code (118 atoms): 287 s on one H200."]}